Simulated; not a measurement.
{"formula": "FeSnSbO6", "space_group": "P-31c", "property": "magnetic ground state among collinear orders", "method": {"name": "r²SCAN+U (U = 2.5 eV on Fe)", "program": "dft", "known_error": "On oxides and halides with a U in our tests, it told rightly whether a magnet has a net moment or is an antiferromagnet in 158 of 184, missed measured ordered moments by 0.3 μB on average, and gave an order to 10 of 11 that really have none. Its competing phases and elements may have used any of our builds. Put on one zero, their energies agreed within 0.13 meV per atom in nine of ten, but about one magnetic run in fifty ended in another state."}, "notes": ["The moments are spins alone, and a site's is that within a sphere whose radius is about 0.4 of its atom's shortest bond.", "The values with spin–orbit coupling rest on a further run, with no atom moved and the spins started along c. All the others leave it out.", "In our tests on oxides, the gap in r²SCAN with a U missed measured ones by 0.5 eV on average, and was about as often too wide as too narrow."], "caution": "Some of these results are doubtful; see the notes after them.", "values": {"magnetic_order": "antiferromagnetic", "kind_of_order_is_decided_in_this_method": true, "net_moment_μB_per_formula_unit": 0.0, "site_moments_μB": {"Fe": [4.1, -4.1], "O": [0.07, -0.07]}, "with_spin_orbit": {"sizes_of_spin_moments_μB": {"Fe": 4.1}}, "without_it_on_the_same_k_points": {"sizes_of_spin_moments_μB": {"Fe": 4.1}}, "list_of_orders": [{"order": "the ground state's order (spins opposed in all of the Fe–Fe pairs at 4.38 Å and none at 5.19 Å)", "energy_meV_per_magnetic_atom": -19.2}, {"order": "spins opposed in none of the Fe–Fe pairs at 4.38 Å and 2/3 at 5.19 Å", "energy_meV_per_magnetic_atom": -12.8}, {"order": "spins opposed in half of the Fe–Fe pairs at 4.38 Å and 2/3 at 5.19 Å", "energy_meV_per_magnetic_atom": -11.0}, {"order": "spins opposed in half of the Fe–Fe pairs at 4.38 Å and none at 5.19 Å", "energy_meV_per_magnetic_atom": -9.8}, {"order": "parallel spins", "energy_meV_per_magnetic_atom": 0}]}, "structure": {"cell": {"a": 5.193, "c": 8.752}, "sites": [["Fe", "2b", 0, 0, 0], ["Sn", "2c", "1/3", "2/3", 0.25], ["Sb", "2d", "2/3", "1/3", 0.25], ["O", "12i", 0.0108, 0.3428, 0.6274]], "relaxed_in": "r²SCAN+U (U = 2.5 eV on Fe)", "starting_structure": "a calculated one from the Alexandria database"}, "ground_state": {"method": "r²SCAN+U", "program": "dft", "energy_above_hull_meV_per_atom": 122}, "notes_on_the_results": {"notes": ["By their coarse meshes of k-points, the list's energies can be several meV off.", "The crystal lies 122 meV per atom above another structure of this formula, one built by analogy with a form of CrSnSbO₆, in space group P4_2nm.", "Spins are opposed in all of the Fe–Fe pairs at 4.38 Å and in none at 5.19 Å. The spins form alternating (001) layers, 4.4 Å apart.", "This is the lowest state found from eight collinear starts. The list's distances and energies, per Fe, are from rougher runs with fewer k-points, on the structure relaxed from parallel spins. With the full k-points, and relaxed only where that promised a gain, this state lies 19.1 meV per Fe below parallel spins. Relaxing this order promised next to no gain, so its structure is the one to which the parallel start relaxed. The list leaves out further states, from −9.3 up."]}}